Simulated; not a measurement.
{"formula": "La2(CN2)3", "space_group": "C2/m", "property": "orbital make-up of the electronic states", "method": {"name": "r²SCAN, with Löwdin's projections of the states", "program": "our DFT code", "known_error": "In our tests on 61 crystals, our DFT code and VASP agreed within 0.05 eV on a centre and 1 point on a share nine times in ten, but another choice of orbitals often changes a share by 10 to 60% of itself, and typically moves a centre by 0.1 eV, or by 0.3 for an early metal's d and 0.7 for a metal's p."}, "notes": ["Our DFT code projects the states on free atoms' orbitals, made orthogonal by Löwdin's method, and our own script averages over energy, so counts and shares are approximate.", "A shell's centre is the mean energy of the middle 80% of its filled states, over all its element's atoms, and its marks are the means around their 10% and 90% points. Its count includes its share of the bonds, so a formally empty shell has one too.", "What a shell has below the lowest energy that is counted, as in the 2s bands of N, O and F, is left out, so its count can be short.", "Energies are from the valence-band top, and states are counted down to −12 eV. A shell may have gaps between its marks, so its centre is a mean and needn't be a level. Weight in a distant band can pull a mark far out, and the centre too.", "The shares of the highest filled and the lowest empty state are means over any states that are degenerate with them. Those within 0.3 eV can differ, since a flatter band nearby can outweigh that state.", "The rest of the states lies in shells that aren't named, such as most elements' outer s, or in no orbital, as between the atoms. Most metals' empty p shells aren't projected on, so their neighbours' counts and shares take in part of that weight.", "The d shell of La is wide enough to take in part of the neighbours' states, so its weight in the filled states can be too high.", "The f shell of La is empty in the free atom, so its count is mixed in from other states, and its weight in the filled states depends much on the projection.", "r²SCAN puts the empty f levels of La too low, so their share of the lowest empty states can be too high.", "The remaining notes are on the crystal's structure and ground state.", "The gap in r²SCAN is typically 20 to 30% too narrow, by our tests."], "caution": "The crystal's structure or ground state is in some doubt; see the notes after the results.", "structure": {"cell": {"a": 15.159, "b": 4.085, "c": 5.368, "beta": 96.68}, "sites": [["La", "4i", 0.1352, 0, 0.5746], ["C", "2a", 0, 0, 0], ["C", "4i", 0.328, 0, 0.9052], ["N", "4i", 0.0103, 0, 0.2297], ["N", "4i", 0.3114, 0, 0.6735], ["N", "4i", 0.3415, 0, 0.1324]], "relaxed_in": "r²SCAN", "starting_structure": "a calculated one, made by putting other elements into a structure from the Materials Project or the Crystallography Open Database and relaxing it with the learned potential PET-OMat"}, "values": {"filled_shells": {"La 5d": {"electrons_per_atom": 1.2, "centre_eV": -3.66, "lower_mark_eV": -6.0, "upper_mark_eV": -0.9}, "La 4f": {"electrons_per_atom": 0.2, "centre_eV": -2.26, "lower_mark_eV": -5.3, "upper_mark_eV": -0.3}, "C 2p": {"electrons_per_atom": 1.9, "centre_eV": -4.64, "lower_mark_eV": -5.5, "upper_mark_eV": -3.9}, "N 2p": {"electrons_per_atom": 3.8, "centre_eV": -3.08, "lower_mark_eV": -5.7, "upper_mark_eV": -0.5}}, "shares_within_0.3_eV_of_the_valence_band_top_percent": {"N 2p": 92, "La 5d": 3, "La 4f": 2, "the rest": 2}, "shares_within_0.3_eV_of_the_conduction_band_bottom_percent": {"La 5d": 63, "C 2p": 15, "La 4f": 11, "N 2p": 5, "the rest": 5}, "shares_of_the_highest_filled_state_percent": {"N 2p": 95, "La 4f": 3, "the rest": 1}, "shares_of_the_lowest_empty_state_percent": {"La 5d": 68, "C 2p": 17, "La 4f": 7, "N 2p": 4, "the rest": 4}}, "ground_state": {"method": "r²SCAN", "program": "our DFT code", "energy_above_hull_meV_per_atom": 0, "magnetic_order": "none"}, "notes_on_the_results": {"notes": ["The remaining notes are on the crystal's structure and ground state.", "Learned potentials relaxed some other structures of this formula and put them higher, and DFT didn't calculate them, so one may still be lower."]}, "run_times": {"this_property": ["Our DFT code, r²SCAN single point with density of states (11 atoms, 245 k-points, 2,156-point k-mesh for the density of states): 25 s on 16 vCPUs (AMD EPYC)."]}}